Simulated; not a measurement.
{"material": "amorphous Si₈₈Zr₁₂ oxynitride with 46% N", "nominal_atomic_percent": {"N": 28.48, "O": 33.44, "Si": 33.51, "Zr": 4.57}, "how_its_cells_were_made": "The learned potential PET-MAD-S 1.6 cooled 6 melts of about 99 atoms (starting temperature 3700 to 4300 K) at 81 to 95 K/ps, with its pressure corrected to DFT's, to 45% of their starting temperature, and then to 300 K in a few ps. VASP, in r²SCAN+rVV10 without spin, then relaxed each glass's atoms and volume at 0 K. Springs kept the hot anions from pairing. So fast a quench leaves more disorder than a real glass has, and the composition may really crystallise or unmix.", "cell": "Number 2 of 6. One cell's values scatter about the glass's.", "atoms_in_the_cell": {"N": 28, "O": 34, "Si": 34, "Zr": 4}, "structure": {"method": "A learned potential's quench, last relaxed in r²SCAN+rVV10 by our DFT code.", "cubic_cell_side_angstrom": 10.659, "positions_angstrom": {"N": [[0.47, 6.52, 8.64], [4.72, 7.93, 8.59], [1.07, 3.96, 9.02], [4.82, 9.8, 4.61], [4.5, 1.62, 3.23], [9.97, 7.59, 0.64], [4.98, 4.37, 6.64], [7.4, 3.28, 7.14], [3.14, 5.76, 7.84], [4.5, 3.59, 0.96], [10.09, 2.23, 7.32], [0.29, 7.76, 6.18], [6.68, 3.03, 10.14], [4.64, 2.55, 8.62], [6.22, 10.64, 10.55], [2.09, 1.76, 7.2], [9.03, 9.71, 5.59], [3.12, 3.5, 4.93], [4.95, 1.62, 6.29], [10.56, 8.83, 3.31], [9.69, 3.98, 1.4], [4.75, 9.72, 2.16], [1.45, 4.58, 6.51], [8.0, 1.11, 8.71], [4.07, 6.17, 5.26], [1.17, 5.46, 1.04], [7.51, 8.7, 8.66], [0.63, 4.31, 3.76]], "O": [[5.17, 5.14, 9.46], [9.04, 3.62, 9.48], [0.85, 1.93, 4.64], [3.26, 6.64, 10.47], [8.4, 3.22, 4.52], [3.78, 1.12, 0.73], [3.05, 0.79, 4.98], [5.13, 4.66, 3.38], [8.11, 5.48, 0.09], [10.29, 6.3, 3.15], [8.72, 9.89, 10.63], [10.35, 9.11, 8.82], [0.96, 10.18, 5.71], [3.88, 10.53, 8.0], [1.99, 8.07, 1.63], [7.05, 0.7, 5.11], [2.11, 8.67, 8.22], [7.18, 3.69, 1.95], [3.25, 6.14, 2.53], [0.53, 10.0, 0.8], [8.11, 7.05, 2.39], [8.35, 1.88, 0.71], [3.6, 9.53, 10.36], [6.22, 9.72, 6.9], [2.25, 2.69, 2.4], [6.94, 5.25, 5.15], [9.27, 5.04, 6.22], [5.49, 7.36, 3.43], [8.96, 0.66, 3.27], [7.27, 9.33, 3.46], [2.25, 10.31, 2.94], [6.35, 7.01, 6.77], [6.77, 8.0, 0.43], [5.94, 5.85, 1.29]], "Si": [[8.15, 10.42, 4.32], [5.65, 5.78, 5.96], [7.22, 1.39, 10.23], [5.1, 3.58, 9.97], [5.7, 4.39, 1.91], [3.82, 10.59, 3.41], [5.69, 8.95, 3.35], [9.67, 7.59, 2.33], [10.14, 9.09, 10.58], [0.87, 2.97, 7.64], [10.55, 9.08, 5.11], [7.26, 9.27, 10.25], [0.16, 4.92, 2.28], [3.71, 1.44, 7.71], [3.74, 2.32, 1.82], [0.67, 8.0, 7.87], [1.58, 0.98, 5.71], [6.15, 8.27, 7.74], [1.75, 3.12, 3.92], [4.11, 6.34, 9.1], [4.07, 2.15, 4.8], [7.98, 4.16, 5.75], [5.7, 0.05, 5.73], [3.31, 4.84, 6.21], [5.72, 3.02, 7.27], [2.42, 6.57, 1.2], [1.19, 9.34, 2.18], [7.34, 6.61, 1.03], [8.13, 3.69, 0.32], [8.7, 2.6, 8.15], [4.64, 10.38, 0.61], [1.56, 5.32, 8.12], [3.53, 9.15, 8.8], [4.42, 6.14, 3.61]], "Zr": [[0.14, 5.73, 5.32], [8.83, 2.56, 2.75], [10.39, 5.26, 10.18], [8.68, 10.11, 7.69]]}}, "density": {"method": "The volume that VASP's r²SCAN+rVV10 gave after the learned potential's quench.", "known_error": "It was 4% from the measured density (root mean square) in 45 oxide glasses and dense films.", "g_per_cm3": 3.09}, "thermal_conductivity": {"method": "Calculated by the harmonic theory of Allen and Feldman, in r²SCAN+rVV10 without spin, by our plane-wave PAW DFT code. That relaxed the cell's atoms again at its volume, to 0.003 eV/Å, and found its force constants by perturbation theory, at 500 eV and Γ. They were interpolated to 4×4×4 wavevectors, with the long-ranged forces of the Born charges. A mode's diffusivity sums its couplings to the others by the heat flux, and we gave that sum's delta function a Gaussian's standard deviation of 1.6 meV, which is four spacings of the lower half of the modes. The modes have Bose–Einstein statistics, and the structure is frozen at every temperature. Anharmonicity, the long free paths of sound waves, any electrons' heat and a film's interfaces are left out.", "known_error": "It usually reads low, and it failed its check on films. For about 55 bulk oxide glasses at room temperature, it gave a median 0.8 of the measured value, and 0.65 to 1.1 for eight in ten. About a quarter of those were measured as diffusivities, which we multiplied by our own heat capacities. For 19 oxide and nitride films the median was 0.8 too, but that range was 0.5 to 1.6, and it predicted the changes between one laboratory's films no better than assuming none. In–Zn and In–Ga–Zn oxides read 0.45 to 0.75, and no oxide of Hf or Zr could be checked. Other temperatures are nearly unchecked, and the cold values can be much lower still, as Si₃N₄'s was at 100 K.", "at_300_k_w_per_m_k": 1.02, "along_x_y_and_z_at_300_k_w_per_m_k": [0.924, 1.06, 1.08], "by_temperature_w_per_m_k": {"100 K": 0.429, "150 K": 0.644, "200 K": 0.804, "250 K": 0.926, "300 K": 1.02, "400 K": 1.15, "500 K": 1.23, "600 K": 1.28}}, "dielectric_response": {"method": "Perturbation theory in r²SCAN+rVV10 by our DFT code, on a shifted 2×2×2 mesh, with the ions' part from the harmonic modes at Γ. One soft mode can dominate that part in a cell.", "known_error": "These weren't themselves checked against measurements. In 356 oxide cells both constants were a median 2% above those of a method in VASP, whose static constant erred by about 25% against measured oxides. That one was 1.6 to 1.8 times too high for five of nine films with much La or Zr, and only 0.4 to 0.6 of the four highest measured constants, those of Nb₂O₅, SrTa₂O₆, LaLuO₃ and a bismuth borate.", "electronic_dielectric_constant": 3.41, "static_dielectric_constant": 8.32, "mean_born_charges_e": {"N": -2.33, "O": -1.96, "Si": 3.34, "Zr": 4.55}}, "run_times": ["r²SCAN+rVV10 relaxation, perturbation theory with a field and Allen–Feldman sums in our DFT code (100 atoms): 380 s on 16 vCPUs (AMD EPYC)."]}